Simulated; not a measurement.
{"step": "AlCl2F* → AlCl2* + F*", "face": "Ni₂Al₃(10-11)", "about": "Part of a network of reactions for the thermal atomic layer deposition of Ni2Al3 on itself. The slab was cut from the crystal at rev-vdW-DF2's lattice (a = 4.023, c = 4.895 Å), and is 8.5 Å thick, with its lowest 56% of atoms held and Al outermost. In rev-vdW-DF2 it had the lowest surface energy of 27 endings of 9 low-index faces that aren't polar, each in its smallest cell, at chemical potentials midway between those of the film's equilibria with its two neighbouring solids. In rev-vdW-DF2's tests of this slab with Cl, CO and an adatom, a finer k-mesh than the energies' moved an energy of adsorption by up to 0.01 eV (0.9%), a wider cell (where the site was the same) by 0.01 eV (0.9%), and more held layers by 0.04 eV (2.9%), where the percentages are of those energies' mean size.", "method": "Plane-wave PAW DFT in our DFT code. rev-vdW-DF2 made the structures and vibrations, from starts that learned potentials proposed, and r²SCAN+rVV10, optB88-vdW and RPBE are single points on those structures. optB88-vdW is close kin to rev-vdW-DF2, so their agreement shows little, and RPBE has no dispersion, so it binds large fragments too weakly. A star marks what is adsorbed. Each fragment is alone in its cell on a clean face, where a film that grows is crowded and rough. Energies are electronic, with no zero-point energy unless they say so. The slab is Al60Ni30, with its lowest 50 atoms held, in a cell of 1.21 nm² by 25 Å, with a dipole correction. Its k-mesh is 2×2 shifted for structures and 3×3 for energies, which are extrapolated from a Gaussian smearing of 0.2 eV. Each energy had a search for lower electronic states. rev-vdW-DF2's also tested for a magnet, and the other methods have spin only where it found one. Wavenumbers are with the slab held still, so by the reduced mass the stretch of a bond to one of its atoms is too low, by up to about half where that atom is much the lighter. Reactants and products are each at their lowest found, and apart, from runs that aren't among those timed here. Free molecules and solids were relaxed in rev-vdW-DF2 too, in cells and meshes of their own, and each method has one cutoff for them and the slab. Atoms count as bonded within 1.22 times the sum of their covalent radii plus 0.1 Å, and hollows of different stacking aren't told apart.", "search": "The learned potential PET-MAD began 18 scans and 40 guesses with the bonds half made, and refined the lowest, which it also tried at 24 other places. Another learned potential climbed from 32 copies of the lowest tops. DFT tried 4 of the lowest paths, and a lower one may exist. Moves between sites and conformers are taken to be faster than the step. One calculator jumped between all these structures, which is the likely cause of any warning on its trajectory's energy.", "known_errors": ["Against 15 barriers of small molecules on Ru, Rh, Ir and NiAl, derived from measurements (three are those of functionals that match molecular beams, one of them RPBE), the mean absolute error was 0.41 eV (46% of the mean size) in rev-vdW-DF2, 0.50 (55%) in r²SCAN+rVV10, 0.35 (39%) in optB88-vdW and 0.16 (18%) in RPBE. On average rev-vdW-DF2 put the 7 from the gas 0.56 eV (77%) too low, the 5 splittings on the surface 0.29 eV (31%) too low and the 3 recombinations 0.28 eV (22%) too high. In rev-vdW-DF2, 29 differences between them of over 0.2 eV (0.87 on average) were 58% off, and 86% had the right sign. So rev-vdW-DF2 missed our pass mark (0.2 eV and 25%, with differences under 50% off and 85% right in sign). RPBE met it. Trends between faces are barely tested. No measured case had a halogen, a precursor or a large ligand, or was on Mo or a silicide.", "In all 26 whole reactions that were checked against tabulated enthalpies (of metal halides, carbonyls and RuO₄), all four methods put the way from the gaseous precursor to the film too far uphill, by a mean 1.6 to 1.9 eV a molecule (47% to 57% of the mean size). Their spread doesn't show this error, and how it's shared among the steps is unknown.", "A random 162 steps were searched again on PET-MAD alone, about three times as hard and from another seed. In rev-vdW-DF2 its top was over 0.1 eV lower (about 14% of a typical barrier) in 24, and that much higher in 11. Only 10 of the lower ones were converged saddles that lead to the products, and those were at most 0.5 eV lower.", "As a test of the program alone, VASP made r²SCAN+rVV10 single points on the same structures for 1099 steps of smaller fragments without spin. Its barriers differed from our DFT code's by a mean 0.004 eV (0.6% of their mean size), and by at most 0.03."], "outcome": "The top is a saddle that was converged on DFT's forces, with a negative curvature along its mode. DFT relaxations from its two sides gave the structures before and after it. Those could stop at 0.05 eV/Å, so either may be a shelf and no true minimum.", "top_above_the_reactants_eV": {"rev-vdW-DF2": 0.59, "r²SCAN+rVV10": 0.71, "optB88-vdW": 0.6, "RPBE": 0.52, "range": "0.19 eV, 31% of their mean size (0.12 eV without RPBE)"}, "top_above_the_free_molecule_eV": {"rev-vdW-DF2": -1.98, "r²SCAN+rVV10": -2.03, "optB88-vdW": -2.07, "RPBE": -1.4, "range": "0.67 eV, 36% of their mean size (0.09 eV without RPBE)", "signs": "agree"}, "reaction_energy_eV": {"rev-vdW-DF2": 0.32, "r²SCAN+rVV10": 0.46, "optB88-vdW": 0.33, "RPBE": 0.22, "range": "0.24 eV, 72% of their mean size (0.14 eV without RPBE)", "signs": "agree"}, "rates": {"about": "By transition-state theory, at kT/h over the highest in free energy of the top and the two sides, with no tunnelling, diffusion or count of equivalent paths. Where two fragments meet, a constant is per site, and is to be multiplied by both coverages. The adsorbate's atoms vibrate harmonically on a rigid slab, with imaginary modes and those under 50 cm⁻¹ raised to that, which understates the entropy of what is loosely bound.", "°C": [200, 300, 400], "forward": {"rev-vdW-DF2_zero_point_change_to_the_top_eV": -0.02, "rev-vdW-DF2_prefactor_over_the_top_at_300_°C_per_s": "1.3e+13", "log10_rate_constant_per_s": {"rev-vdW-DF2": [7.0, 8.1, 8.9], "r²SCAN+rVV10": [5.7, 7.0, 8.0], "optB88-vdW": [6.9, 8.0, 8.8], "RPBE": [7.8, 8.7, 9.4], "range": [2.1, 1.7, 1.4], "range_without_RPBE": [1.3, 1.1, 0.9]}}, "backward": {"rev-vdW-DF2_zero_point_change_to_the_top_eV": 0.0, "rev-vdW-DF2_prefactor_over_the_top_at_300_°C_per_s": "6.0e+12", "log10_rate_constant_per_s": {"rev-vdW-DF2": [9.9, 10.4, 10.8], "r²SCAN+rVV10": [10.1, 10.6, 10.9], "optB88-vdW": [10.0, 10.5, 10.8], "RPBE": [9.6, 10.2, 10.6], "range": [0.5, 0.4, 0.3], "range_without_RPBE": [0.2, 0.2, 0.1]}}, "from_the_gas": {"about": "Of an ideal gas that is trapped at every collision, and then either leaves or takes this step, on 15 sites a nm².", "collisions_per_site_and_s_at_10_Pa": [7500.0, 6800.0, 6300.0], "log10_chance_per_collision": {"rev-vdW-DF2": [0.0, 0.0, 0.0], "r²SCAN+rVV10": [0.0, 0.0, 0.0], "optB88-vdW": [0.0, 0.0, 0.0], "RPBE": [0.0, 0.0, 0.0], "range": [0.0, 0.0, 0.0], "range_without_RPBE": [0.0, 0.0, 0.0]}}}, "in_rev-vdW-DF2": {"apart": {"AlCl2F*": "Al to 2 Al; Cl to 1 Al; F to 1 Al", "AlCl2*": "Al to 2 Al; Cl to 1 Al", "F*": "F to 2 Al"}, "along_the_path": {"before": {"eV_against_the_top_on_the_structures_mesh": -0.59, "parting_Al1–F4_Å": 1.86, "bonded": "Al to 2 Al; Cl to 1 Al; F to 1 Al"}, "top": {"eV_against_the_top_on_the_structures_mesh": 0.0, "parting_Al1–F4_Å": 3.39, "bonded": "Al to 1 Al; Cl to 1 Al; F to 1 Al"}, "after": {"eV_against_the_top_on_the_structures_mesh": -0.05, "parting_Al1–F4_Å": 4.11, "bonded": "Al to 2 Al; Cl to 1 Al; F to 1 Al"}}, "at_the_top": {"bonds_to_the_slab_Å": {"Al1–Al(s)": [2.5], "Cl2–Al(s)": [2.41], "F4–Al(s)": [1.7]}, "own_bonds_Å": {"Al1–Cl2": 2.31, "Al1–Cl3": 2.12}, "bader_charge_e": -1.64, "bader_charges_e": {"Al1": 0.96, "Cl2": -0.88, "Cl3": -0.81, "F4": -0.91}, "work_function_eV": {"clean": 3.87, "with_it": 4.71}, "largest_move_of_a_slab_atom_Å": 0.41, "wavenumbers_cm-1": "37i 45 54 77 100 102 108 165 186 322 527 542", "structure_Å": "Al1 0.00 0.00 2.39; Cl2 0.19 -2.30 2.51; Cl3 0.43 0.78 4.31; F4 -3.35 -0.26 1.94; Al(s) -0.65 0.44 0.02; Al(s) -0.13 -2.57 0.13; Al(s) -3.48 -0.47 0.26"}}, "notes": ["No barrier was sought between the gas and its adsorbed state."], "run_times": ["a search for a fragment's poses with the learned potential PET-MAD (94 atoms): 438 s on 16 vCPUs (AMD EPYC).", "a search for a step's saddles with the learned potential PET-MAD (94 atoms): 1,113 s on 16 vCPUs (AMD EPYC).", "rev-vdW-DF2 search for a saddle and its ends in our DFT code, with the learned potential PET-MAD choosing the steps, 2 runs (94 atoms): 485 to 508 s each on 16 vCPUs (AMD EPYC).", "rev-vdW-DF2 relaxation of a slab in our DFT code (90 atoms): 31 s on 16 vCPUs (AMD EPYC).", "rev-vdW-DF2 single point on a slab in our DFT code, with a search for lower electronic states, 3 runs (90 to 94 atoms): 43 to 650 s each on 16 vCPUs (AMD EPYC, Intel Xeon).", "r²SCAN+rVV10 single point on a slab in our DFT code, with a search for lower electronic states, 2 runs (90 to 94 atoms): 133 to 135 s each on 16 vCPUs (AMD EPYC).", "optB88-vdW single point on a slab in our DFT code, with a search for lower electronic states, 2 runs (90 to 94 atoms): 32 to 47 s each on 16 vCPUs (AMD EPYC).", "RPBE single point on a slab in our DFT code, with a search for lower electronic states, 2 runs (90 to 94 atoms): 37 to 42 s each on 16 vCPUs (AMD EPYC).", "searches for saddles and their ends with a learned potential, and not DFT (94 atoms): 15 s on one shared H100.", "rev-vdW-DF2 force constants of an adsorbate by finite differences in our DFT code (94 atoms): 757 s on 16 vCPUs (Intel Xeon)."]}